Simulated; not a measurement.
{"material": "amorphous SiO₂/largely crystalline HfO₂ with an oxide layer of 75% Ti and 25% Pm", "family": "dipole layers between amorphous silica and largely crystalline hafnia", "design": {"dopant": "Ti", "codopant": "Pm", "share": 25}, "added_cations_1e14_per_cm2": {"Pm": 1.81, "Ti": 5.44}, "method": "Learned potentials made this structure. NEP89 quenched the two films, and PET-MAD relaxed them, and then, with every mass set to 25 u, melted the middle of the stack at 5000 K, held it at 3200 K for 4.5 ps, cooled it to 1400 K in 9 ps and then to 100 K, and relaxed it. r²SCAN in our DFT code at 500 eV (PAW, Γ point, dipole correction) then relaxed it for up to 12 steps, towards 0.12 eV/Å. Atoms tagged 0 stayed where the potentials put them, and those tagged 2 moved as one body. The undoped stacks' and crystalline oxides' values were calculated beforehand in our DFT code, with the same PAW files. A threshold shift is the vacuum step of a blank, which is the same stack with a layer of HfO₂, less this stack's. The learned potential is poor for open 4f shells, so it melted La in place of Pm, and only the DFT relaxation tells the two apart. There Pm is trivalent, with its 4f electrons held in the core, so their levels are left out of the gap.", "check_against_measurements": "This method missed its check: for six elements, differences between mean shifts were 0.32 V off, where 0.25 was allowed and predicting no change gives 0.44. That supports a large change's direction, and not its size. The other quantities are unchecked. No measured shift was compared for Pm. Measured with Ti alone, in other stacks: about +0.25 V for 1 nm of its oxide (Maeng et al., Applied Physics Letters 96, 082905, 2010).", "limits": "There is no silicon channel, gate metal or fixed charge, and the layer was put at the interface by hand. The potentials have no explicit long-range electrostatics. PET-MAD's energies favour large dipoles more than r²SCAN's do, so it probably exaggerates differences between layers. The slab's free faces can set its gap. The melt's height is fixed by an assumed volume for each oxide, which the added thickness mostly repeats.", "note": "This is one small glass. Its step scatters from glass to glass by 0.6 to 1.2 V, depending on the layer, so only the mean of many is a prediction. A state's shares are as our DFT code divides it among the atoms, and another division would give other shares.", "caution": "Some of these results are doubtful; see the notes after them.", "zero_of_the_shifts": "The blank only adds HfO₂ to HfO₂, which should shift nothing, yet its vacuum step lies 0.26 ± 0.05 V from that of the stack with no layer, for an unknown cause. So the zero of these shifts is unsure by about that much, and those from the blank were mostly more negative than the measured ones. This layer's mean shift is negative from the blank and positive from the stack with no layer, so the calculation doesn't show which way it moves a threshold.", "threshold_shift_of_all_cells_V": {"mean": -0.133, "standard_error": 0.073, "cells": 127, "mean_from_the_stack_with_no_layer": 0.135}, "r2SCAN": {"vacuum_step_hafnia_less_silica_eV": -1.323, "slab_gap_eV": 2.943, "highest_filled_state_shares": {"Si": 0.0, "O": 0.94, "Hf": 0.03, "Ti": 0.02, "Pm": 0.01}, "lowest_empty_state_shares": {"Si": 0.01, "O": 0.22, "Hf": 0.02, "Ti": 0.74, "Pm": 0.0}, "threshold_shift_V": -0.204, "largest_force_left_eV_per_angstrom": 0.093, "dopants": {"Pm": {"effective_coordination_number": 4.0, "oxygen_bond_angstrom": 2.319, "share_of_its_oxygens_on_Si": 0.33, "share_of_its_oxygens_on_Hf": 0.44}, "Ti": {"effective_coordination_number": 4.21, "oxygen_bond_angstrom": 1.853, "share_of_its_oxygens_on_Si": 0.38, "share_of_its_oxygens_on_Hf": 0.5}}, "Si_O_Si_bridges": 42, "oxygens_on_one_Si": 12, "O_O_bonds": 0}, "structure_from_the_learned_potentials": {"cell_angstrom": [10.5, 10.5, 29.0], "elements": "Si Si O O Si O Si O Si Si O O O O O O Si O O Si O O Si O O O O O Si O O O O Si O O Si Si O O Si O Si Si O O Si Si O O O O O O Si O O O O O O O Si O O Si O Si Si O O Si O O O Hf Hf O Hf Hf O Hf Hf O O O O O O Hf O O O O O O O O O Hf Hf O O O Hf Hf O O O Hf O O O O Hf O Hf O O Hf Hf O Hf Hf Hf Hf O O O O O Hf O Hf O O O O O Hf O O O Hf O Ti O O O Ti O Ti O Ti O Pm Pm O O O O O O O Ti O Ti", "tags": "10101111000111100010000110110000000110011110001110101001110001100001000111221222111212212211122122212112111212222121112212112121112222112121112211111111111111111111111", "positions_angstrom": [[2.363, 4.406, 12.91], [3.743, 7.962, 6.202], [0.063, 0.164, 13.203], [6.683, 7.696, 8.097], [8.181, 6.18, 11.162], [1.227, 7.825, 9.529], [6.917, 10.264, 11.942], [2.729, 5.633, 9.265], [7.82, 4.75, 7.255], [2.595, 2.684, 7.531], [5.491, 1.182, 6.368], [8.29, 0.686, 11.646], [6.017, 2.806, 12.018], [4.973, 2.226, 15.096], [6.144, 10.022, 10.505], [7.615, 5.301, 8.773], [2.109, 6.927, 8.511], [10.08, 1.79, 8.368], [6.669, 6.573, 10.587], [6.416, 6.373, 8.981], [4.412, 10.348, 8.33], [3.906, 3.559, 7.851], [4.159, 0.345, 6.794], [3.283, 7.575, 15.047], [5.726, 0.153, 12.972], [9.396, 4.462, 7.092], [3.77, 10.462, 14.832], [4.294, 1.406, 10.573], [6.806, 7.455, 6.485], [1.114, 6.364, 7.379], [6.284, 1.548, 8.865], [2.072, 2.208, 8.968], [2.573, 7.153, 5.35], [4.028, 4.717, 8.972], [5.128, 5.672, 8.319], [0.119, 3.544, 10.158], [10.122, 8.143, 9.661], [6.64, 1.864, 7.299], [7.368, 5.939, 6.23], [3.196, 3.026, 12.374], [9.926, 0.178, 11.712], [3.354, 5.66, 12.841], [10.104, 3.956, 11.632], [9.496, 8.738, 6.557], [3.752, 9.564, 5.902], [1.523, 3.654, 6.858], [2.47, 7.592, 16.422], [0.572, 2.12, 9.583], [4.486, 4.077, 10.362], [0.493, 5.216, 5.162], [8.226, 6.559, 12.722], [6.892, 3.44, 7.022], [0.934, 4.728, 12.201], [9.544, 8.254, 8.118], [1.056, 6.641, 5.787], [9.346, 6.887, 10.308], [7.626, 8.989, 12.637], [0.451, 1.108, 10.818], [3.296, 7.754, 7.766], [2.926, 1.389, 6.641], [8.011, 1.134, 6.902], [8.629, 4.622, 11.298], [4.549, 2.81, 11.37], [10.473, 7.84, 5.605], [5.292, 7.533, 5.869], [9.605, 1.288, 6.874], [10.063, 10.273, 6.492], [5.251, 0.528, 9.583], [0.107, 3.94, 6.154], [7.954, 8.522, 6.015], [10.096, 2.412, 5.765], [7.477, 7.693, 13.574], [5.727, 2.422, 20.169], [8.213, 0.588, 18.09], [1.897, 4.067, 22.021], [8.616, 0.566, 23.403], [7.068, 2.34, 18.548], [4.615, 7.572, 21.828], [3.37, 0.568, 23.412], [6.031, 2.318, 22.302], [3.214, 5.923, 19.787], [1.731, 9.411, 18.451], [1.735, 2.284, 18.421], [9.867, 4.07, 21.817], [8.513, 2.226, 20.005], [9.866, 0.569, 21.821], [4.666, 2.321, 23.779], [5.738, 9.363, 20.082], [4.616, 0.572, 21.825], [0.783, 5.818, 22.303], [0.445, 4.233, 18.107], [5.651, 0.699, 18.278], [7.171, 5.568, 16.39], [9.864, 7.569, 21.818], [1.896, 7.57, 22.022], [9.989, 5.022, 15.573], [9.914, 2.321, 23.777], [7.474, 9.319, 23.826], [7.473, 5.814, 23.832], [6.797, 9.54, 18.195], [6.03, 9.318, 22.305], [9.589, 2.889, 12.731], [7.545, 1.462, 14.118], [2.223, 2.318, 23.838], [9.696, 7.512, 19.697], [9.562, 0.461, 19.693], [3.21, 2.342, 19.947], [2.224, 9.319, 23.837], [0.44, 9.367, 20.174], [3.368, 7.568, 23.414], [7.145, 0.568, 22.011], [4.616, 4.076, 21.827], [1.896, 0.568, 22.024], [2.894, 0.615, 18.145], [0.783, 2.318, 22.306], [3.343, 7.832, 17.807], [7.067, 5.77, 18.523], [5.708, 5.796, 20.104], [9.915, 9.314, 23.777], [8.619, 7.564, 23.404], [9.627, 4.037, 19.748], [7.472, 2.316, 23.826], [4.275, 0.597, 19.736], [4.47, 7.642, 19.62], [0.782, 9.317, 22.306], [6.1, 3.776, 15.713], [7.146, 4.068, 22.012], [3.216, 9.283, 19.91], [8.201, 4.072, 18.375], [4.646, 5.141, 15.306], [7.142, 7.566, 22.019], [3.368, 4.068, 23.413], [9.914, 5.815, 23.774], [8.619, 4.065, 23.402], [0.542, 5.632, 20.193], [8.359, 7.773, 14.953], [4.665, 5.819, 23.789], [0.899, 7.439, 18.617], [2.222, 5.819, 23.833], [4.338, 4.059, 19.646], [8.449, 9.115, 19.49], [8.483, 5.897, 20.034], [4.667, 9.321, 23.783], [6.028, 5.816, 22.31], [8.815, 6.986, 17.746], [1.044, 4.327, 16.059], [1.962, 3.939, 14.431], [1.175, 2.44, 16.323], [7.226, 4.108, 14.105], [5.482, 0.483, 14.793], [6.698, 10.05, 16.078], [1.73, 5.696, 18.684], [0.365, 0.513, 18.17], [7.666, 2.828, 12.959], [2.857, 4.055, 18.171], [8.768, 0.734, 15.768], [2.148, 1.297, 14.325], [5.93, 7.332, 13.823], [1.468, 8.862, 16.471], [6.048, 7.612, 18.226], [7.402, 2.447, 16.537], [5.683, 4.047, 18.05], [0.517, 2.348, 20.081], [1.829, 6.047, 16.641], [4.379, 6.435, 14.185], [9.906, 9.346, 10.717], [8.73, 6.344, 16.052]]}, "structure_after_r2SCAN": {"cell_angstrom": [10.5, 10.5, 29.0], "elements": "Si Si O O Si O Si O Si Si O O O O O O Si O O Si O O Si O O O O O Si O O O O Si O O Si Si O O Si O Si Si O O Si Si O O O O O O Si O O O O O O O Si O O Si O Si Si O O Si O O O Hf Hf O Hf Hf O Hf Hf O O O O O O Hf O O O O O O O O O Hf Hf O O O Hf Hf O O O Hf O O O O Hf O Hf O O Hf Hf O Hf Hf Hf Hf O O O O O Hf O Hf O O O O O Hf O O O Hf O Ti O O O Ti O Ti O Ti O Pm Pm O O O O O O O Ti O Ti", "tags": "10101111000111100010000110110000000110011110001110101001110001100001000111221222111212212211122122212112111212222121112212112121112222112121112211111111111111111111111", "positions_angstrom": [[2.35, 4.448, 12.756], [3.743, 7.962, 6.202], [-0.09, 0.198, 13.156], [6.683, 7.696, 8.097], [8.154, 6.246, 11.183], [1.226, 7.826, 9.529], [6.884, 10.36, 11.892], [2.726, 5.63, 9.261], [7.82, 4.75, 7.255], [2.595, 2.684, 7.531], [5.491, 1.182, 6.368], [8.255, 0.746, 11.478], [6.004, 2.761, 11.915], [4.809, 2.244, 14.85], [6.122, 10.017, 10.476], [7.615, 5.301, 8.773], [2.109, 6.927, 8.511], [10.08, 1.79, 8.368], [6.652, 6.594, 10.583], [6.416, 6.373, 8.981], [4.412, 10.348, 8.33], [3.906, 3.559, 7.851], [4.159, 0.345, 6.794], [3.048, 7.547, 14.776], [5.658, 0.212, 12.894], [9.396, 4.462, 7.092], [3.376, 10.556, 14.552], [4.25, 1.394, 10.525], [6.806, 7.455, 6.485], [1.114, 6.364, 7.379], [6.284, 1.548, 8.865], [2.072, 2.208, 8.968], [2.573, 7.153, 5.35], [4.028, 4.717, 8.972], [5.128, 5.672, 8.319], [0.074, 3.589, 10.068], [10.126, 8.158, 9.65], [6.64, 1.864, 7.299], [7.368, 5.939, 6.23], [3.122, 3.022, 12.256], [9.856, 0.228, 11.628], [3.384, 5.657, 12.637], [10.117, 4.037, 11.548], [9.496, 8.738, 6.557], [3.752, 9.564, 5.902], [1.523, 3.654, 6.858], [2.226, 7.552, 16.145], [0.57, 2.152, 9.565], [4.497, 4.082, 10.348], [0.493, 5.216, 5.162], [8.154, 6.654, 12.737], [6.892, 3.44, 7.022], [0.946, 4.852, 12.036], [9.544, 8.254, 8.118], [1.056, 6.641, 5.787], [9.332, 6.938, 10.341], [7.631, 9.13, 12.632], [0.459, 1.168, 10.831], [3.296, 7.754, 7.766], [2.926, 1.389, 6.641], [8.011, 1.134, 6.902], [8.613, 4.687, 11.311], [4.522, 2.79, 11.315], [10.473, 7.84, 5.605], [5.292, 7.533, 5.869], [9.605, 1.288, 6.874], [10.063, 10.273, 6.492], [5.24, 0.53, 9.566], [0.107, 3.94, 6.154], [7.954, 8.522, 6.015], [10.096, 2.412, 5.765], [7.376, 7.823, 13.533], [5.424, 2.36, 19.879], [7.919, 0.501, 17.832], [1.582, 3.996, 21.732], [8.302, 0.495, 23.114], [6.79, 2.263, 18.265], [4.301, 7.5, 21.539], [3.055, 0.497, 23.124], [5.716, 2.246, 22.014], [2.944, 5.86, 19.468], [1.452, 9.353, 18.155], [1.452, 2.206, 18.125], [9.553, 3.999, 21.528], [8.221, 2.149, 19.725], [9.552, 0.498, 21.532], [4.351, 2.25, 23.49], [5.442, 9.304, 19.796], [4.301, 0.501, 21.536], [0.469, 5.747, 22.014], [0.169, 4.165, 17.812], [5.356, 0.635, 17.997], [6.99, 5.563, 16.143], [9.55, 7.498, 21.529], [1.582, 7.499, 21.734], [9.82, 5.023, 15.28], [9.6, 2.25, 23.488], [7.16, 9.248, 23.538], [7.159, 5.743, 23.543], [6.503, 9.471, 17.92], [5.716, 9.247, 22.016], [9.682, 2.936, 12.635], [7.638, 1.537, 13.866], [1.909, 2.247, 23.549], [9.437, 7.44, 19.426], [9.283, 0.392, 19.399], [2.913, 2.282, 19.644], [1.91, 9.248, 23.548], [0.151, 9.312, 19.88], [3.054, 7.497, 23.126], [6.831, 0.497, 21.722], [4.301, 4.004, 21.538], [1.581, 0.497, 21.736], [2.61, 0.544, 17.867], [0.469, 2.247, 22.017], [3.121, 7.864, 17.499], [6.813, 5.712, 18.266], [5.419, 5.714, 19.819], [9.601, 9.243, 23.488], [8.305, 7.493, 23.115], [9.341, 3.961, 19.466], [7.158, 2.244, 23.537], [3.98, 0.531, 19.451], [4.189, 7.585, 19.326], [0.468, 9.246, 22.017], [5.948, 3.761, 15.465], [6.832, 3.997, 21.724], [2.923, 9.211, 19.637], [7.92, 4.004, 18.112], [4.511, 5.19, 15.138], [6.828, 7.495, 21.73], [3.054, 3.997, 23.125], [9.6, 5.744, 23.485], [8.304, 3.994, 23.113], [0.247, 5.547, 19.914], [8.219, 7.92, 14.933], [4.351, 5.748, 23.5], [0.686, 7.365, 18.395], [1.908, 5.748, 23.545], [4.063, 3.99, 19.333], [8.176, 9.023, 19.19], [8.197, 5.834, 19.781], [4.353, 9.25, 23.494], [5.714, 5.745, 22.021], [8.651, 6.867, 17.524], [0.839, 4.292, 15.818], [1.87, 3.962, 14.244], [0.925, 2.386, 16.005], [7.134, 4.158, 13.922], [5.091, 0.463, 14.633], [6.388, 9.995, 15.834], [1.444, 5.618, 18.414], [0.063, 0.453, 17.844], [7.691, 2.913, 12.79], [2.574, 3.975, 17.858], [8.476, 0.533, 15.559], [1.744, 1.43, 13.984], [5.823, 7.479, 13.713], [1.143, 8.749, 16.213], [5.797, 7.536, 17.959], [7.178, 2.362, 16.278], [5.43, 3.986, 17.75], [0.223, 2.265, 19.781], [1.627, 6.004, 16.405], [4.296, 6.486, 14.015], [9.911, 9.4, 10.655], [8.56, 6.317, 15.823]]}, "notes_on_the_results": {"known_limit": "Where our DFT code holds a lanthanide's 4f shell in the core, it uses pslibrary's PAW files with an added f projector. That projector was set by agreement with VASP, so a repeat in VASP isn't wholly independent. "}, "run_times": ["melt and quench of 2 cells with the learned potential PET-MAD, 64 runs (167 atoms): 2,032 to 8,424 s each on 4 vCPUs (AMD EPYC, Intel Xeon).", "r²SCAN relaxation in our DFT code, 128 runs (167 atoms): 123 to 1,285 s each on 16 vCPUs (AMD EPYC, Intel Xeon).", "HSE06 single point in our DFT code, 4 runs (167 atoms): 502 to 1,219 s each on 16 vCPUs (AMD EPYC, Intel Xeon)."]}